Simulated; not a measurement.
{"formula": "ZnGa", "space_group": "Cmcm", "property": "relaxed structure and formation energy", "method": {"name": "r²SCAN", "program": "dft", "known_error": "On alloys and other crystals with few anions or none in our tests, it missed measured formation enthalpies by 0.05 eV per atom and volumes by 1.5% on average. Its competing phases and elements may have used any of our builds. Put on one zero, their energies agreed within 0.13 meV per atom in nine of ten, but about one magnetic run in fifty ended in another state."}, "notes": ["A learned potential took the relaxation's first steps, and DFT finished it. No distortion of lower symmetry was looked for, except any that an order of spins or orbitals brings, so the crystal may be unstable against one.", "The hull is built from a list of measured and predicted phases of these elements, in the same method. Most of those were relaxed by a learned potential and then loosely by DFT, which in a few left the potential's cell as it was.", "The states at the Fermi level are averaged over about 0.1 eV.", "The formation energy is relative to hcp Zn and α-Ga."], "values": {"formation_energy_eV_per_atom": 0.05, "energy_above_hull_meV_per_atom": 50, "cohesive_energy_eV_per_atom": 2.11, "band_gap_eV": 0.0, "states_at_fermi_level_per_eV_per_atom": 0.27, "unenhanced_sommerfeld_coefficient_mJ_per_K2_per_mol_of_atoms": 0.63, "density_g_per_cm3": 7.01, "volume_Å3_per_atom": 16.0, "magnetic_order": "none", "dimensions_of_bonding": 3, "is_polar": false, "nearest_neighbours_Å": {"Ga–Ga": 2.68, "Zn–Zn": 2.68}, "neighbours": {"Zn": "8 Zn (2 at 2.68, 4 at 2.70 and 2 at 3.05 Å) and 4 Ga at 2.78 Å [cuboctahedron]", "Ga": "6 Ga (2 at 2.68, 2 at 2.73 and 2 at 3.05 Å) and 4 Zn at 2.78 Å"}, "lowest_mixture_of_other_formulas": [{"formula": "Ga", "share_of_atoms": 0.5}, {"formula": "Zn", "share_of_atoms": 0.5}], "energy_above_that_mixture_meV_per_atom": 50}, "structure": {"cell": {"a": 2.676, "b": 15.657, "c": 3.054}, "sites": [["Zn", "4c", 0, 0.1931, 0.25], ["Ga", "4c", 0, 0.4278, 0.25]], "relaxed_in": "r²SCAN", "before_relaxation": {"source": "a calculated one from the Alexandria database", "space_group": "Cmcm", "cell": {"a": 2.662, "b": 16.293, "c": 3.142}, "sites": [["Zn", "4c", 0, 0.1937, 0.25], ["Ga", "4c", 0, 0.4279, 0.25]]}}, "notes_on_the_results": {"notes": ["Learned potentials relaxed some other structures of this formula and put them higher, and DFT didn't calculate them, so one may still be lower. The nearest are in space groups P4/mmm, Pmma and I4_1/a, and are estimated to lie about 45, 70 and 80 meV per atom higher.", "The relaxed crystal is itself among the listed phases, one from Alexandria.", "No lower state came from starting with parallel spins."]}, "run_times": {"relaxation_and_ground_state": ["The learned potential PET-MAD, first guess at the structure, which DFT may not use (4 atoms): 12 s on 4 vCPUs (Intel Xeon).", "r²SCAN single point, 4 runs (4 atoms): from 4 s (560 k-points, spin-polarised, light settings) to 11 s (560 k-points, light settings) on 4 vCPUs, summing to 28 s.", "r²SCAN relaxation, 2 runs (4 atoms, 6 steps): 7 s (540 k-points) and 40 s (3,250 k-points) on 4 vCPUs.", "r²SCAN single point with band energies (4 atoms, 720 k-points, bands at 568 k-points): 40 s on 4 vCPUs (AMD EPYC 7R43).", "Together these used 8.5 vCPU-minutes."]}}